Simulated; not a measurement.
{"formula": "Ca2La4Bi3N2", "space_group": "I4/mmm", "property": "orbital make-up of the electronic states", "method": {"name": "r²SCAN+rVV10, with Löwdin's projections of the states", "program": "our DFT code", "known_error": "In our tests on 61 crystals, our DFT code and VASP agreed within 0.05 eV on a centre and 1 point on a share nine times in ten, but another choice of orbitals often changes a share by 10 to 60% of itself, and typically moves a centre by 0.1 eV, or by 0.3 for an early metal's d and 0.7 for a metal's p."}, "notes": ["Our DFT code projects the states on free atoms' orbitals, made orthogonal by Löwdin's method, and our own script averages over energy, so counts and shares are approximate.", "A shell's centre is the mean energy of the middle 80% of its filled states, over all its element's atoms, and its marks are the means around their 10% and 90% points. Its count includes its share of the bonds, so a formally empty shell has one too.", "What a shell has below the lowest energy that is counted, as in the 2s bands of N, O and F, is left out, so its count can be short.", "Energies are from the Fermi level, and states are counted down to −12 eV, or −17 for Bi 6s. A shell may have gaps between its marks, so its centre is a mean and needn't be a level. Weight in a distant band can pull a mark far out, and the centre too.", "Densities of states are of both spins, and are converged to about 5%, except beside narrow peaks and in dips. Those at the Fermi level are averaged over about 0.1 eV, so beside a steep edge they take in its tail.", "The rest of the states lies in shells that aren't named, such as most elements' outer s, or in no orbital, as between the atoms. Most metals' empty p shells aren't projected on, so their neighbours' counts and shares take in part of that weight.", "The empty d shell of Ca is projected on for the shares, and not for the counts.", "The d shells of Ca and La are wide enough to take in part of the neighbours' states, so their weight in the filled states and at the Fermi level can be too high.", "The f shell of La is empty in the free atom, so its count is mixed in from other states, and its weight in the filled states and at the Fermi level depends much on the projection.", "These states are calculated without spin–orbit coupling, which would split Bi 6p."], "structure": {"cell": {"a": 4.951, "c": 26.162}, "sites": [["Ca", "4e", 0, 0, 0.3044], ["La", "8g", 0, 0.5, 0.0888], ["Bi", "2a", 0, 0, 0], ["Bi", "4e", 0, 0, 0.1807], ["N", "4e", 0, 0, 0.3954]], "relaxed_in": "r²SCAN+rVV10", "starting_structure": "a calculated one from the Alexandria database"}, "values": {"filled_shells": {"La 5d": {"electrons_per_atom": 1.8, "centre_eV": -2.56, "lower_mark_eV": -5.6, "upper_mark_eV": -0.8}, "La 4f": {"electrons_per_atom": 0.2, "centre_eV": -2.03, "lower_mark_eV": -3.3, "upper_mark_eV": -0.9}, "Bi 6s": {"electrons_per_atom": 1.7, "centre_eV": -10.66, "lower_mark_eV": -11.0, "upper_mark_eV": -10.3}, "Bi 6p": {"electrons_per_atom": 4.1, "centre_eV": -2.12, "lower_mark_eV": -3.2, "upper_mark_eV": -1.3}, "N 2p": {"electrons_per_atom": 4.1, "centre_eV": -2.69, "lower_mark_eV": -3.6, "upper_mark_eV": -1.6}}, "states_at_the_fermi_level_per_eV_per_atom": 0.29, "mean_states_per_eV_per_atom_in_ranges_from_the_fermi_level": {"−1.5 to 0 eV": 0.26, "−0.3 to 0 eV": 0.22, "0 to 0.3 eV": 0.29, "0 to 1.5 eV": 0.48}, "shares_at_the_fermi_level_percent": {"La 5d": 72, "Bi 6p": 12, "La 4f": 7, "Ca 3d": 3, "N 2p": 2, "the rest": 4}, "states_at_the_fermi_level_per_eV_per_atom_of_its_element": {"Ca 3d": 0.051, "La 5d": 0.57, "La 4f": 0.052, "Bi 6s": 0.003, "Bi 6p": 0.13, "N 2p": 0.03}}, "ground_state": {"method": "r²SCAN+rVV10", "program": "our DFT code", "energy_above_hull_meV_per_atom": 87, "magnetic_order": "none"}, "notes_on_the_results": {"notes": ["Within 1.5 eV of the Fermi level the density of states, per eV and atom and averaged over about 0.1 eV, is highest (1.20) at the lower end of that range. Within 1.5 eV of the Fermi level it is lowest (0.009) at −0.65 eV."]}, "run_times": {"this_property": ["Our DFT code, r²SCAN+rVV10 single point with density of states, 2 runs (11 atoms, 7×7×7 k-mesh, 14×14×14 k-mesh for the density of states): 52 to 53 s each on 16 vCPUs (AMD EPYC).", "Of these, the runs added for the analysis of the shells (methods run: r²SCAN+rVV10) used 14 vCPU-minutes.", "Of these, the runs added for the analysis of the Fermi level (methods run: r²SCAN+rVV10) used 14 vCPU-minutes.", "A calculation may also rest on runs that weren't added for it."]}}